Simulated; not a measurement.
{"formula": "Mn3Sb(PO4)6", "space_group": "R3", "property": "plasma frequency and Fermi velocity", "method": {"name": "r²SCAN+U (U = 1.7 eV on Mn)", "program": "The DFT code and BoltzTraP2 26.3.1", "known_error": "In our tests on 28 metals, its plasma frequencies missed the measured ones by 13% in the median and were mostly too high, most of all in the magnets Fe and FeSn, at 1.7 and 2.6 times the measured."}, "notes": ["BoltzTraP2 interpolated the bands from 794 irreducible k-points. The sums over the Fermi surface are at 300 K, without spin–orbit coupling. The plasma frequency is Drude's, unscreened. All electrons are taken to have one mean free path λ, which isn't calculated. Correlations that make electrons heavier are left out.", "These figures depend on the U, and this method can leave a real Mott insulator metallic.", "These are the figures of the magnetic order that is given, and can change much with that order.", "The remaining notes are on the crystal's structure and ground state.", "r²SCAN+U can choose the wrong magnetic order, or give one to a crystal that really has none."], "caution": "The crystal's structure or ground state is in some doubt; see the notes after the results.", "values": {"plasma_frequency_eV": 0.37, "rms_fermi_velocity_1e5_m_per_s": 0.4, "resistivity_times_mean_free_path_1e-16_ohm_m2": 162, "lowest_plasma_frequency_eV": 0.28, "highest_plasma_frequency_eV": 0.5, "resistivity_times_mean_free_path_along_best_axis_1e-16_ohm_m2": 95.8, "resistivity_times_mean_free_path_along_worst_axis_1e-16_ohm_m2": 246, "spin_polarisation_of_current_percent": 99}, "structure": {"cell": {"a": 8.128, "c": 21.679}, "sites": [["Mn", "3a", 0, 0, 0], ["Mn", "3a", 0, 0, 0.2101], ["Mn", "3a", 0, 0, 0.5077], ["Sb", "3a", 0, 0, 0.7183], ["P", "9b", 0.0012, 0.712, 0.6065], ["P", "9b", 0.0065, 0.2852, 0.1103], ["O", "9b", 0.0855, 0.866, 0.2591], ["O", "9b", -0.0331, 0.1716, 0.7727], ["O", "9b", 0.008, 0.1959, 0.0484], ["O", "9b", 0.087, 0.8696, 0.5575], ["O", "9b", 0.1395, 0.679, 0.3359], ["O", "9b", 0.2008, 0.4518, 0.8275], ["O", "9b", 0.1371, 0.6345, 0.6135], ["O", "9b", 0.2069, 0.4452, 0.1243]], "relaxed_in": "r²SCAN+U (U = 1.7 eV on Mn)", "starting_structure": "a calculated one from the Materials Project"}, "ground_state": {"method": "r²SCAN+U", "program": "dft", "energy_above_hull_meV_per_atom": 42, "magnetic_order": "ferrimagnetic", "kind_of_order_is_decided_in_this_method": false}, "notes_on_the_results": {"notes": ["The plasma frequency is 0.28 eV in the ab plane and 0.50 along c, with a root mean square of 0.37.", "The resistivity times λ is 246 × 10⁻¹⁶ Ω m² in the ab plane and 95.8 along c, with a harmonic mean of 162.", "The mean plasma frequency is 0.37 eV for the majority spin and 0.02 eV for the minority spin, which add in squares. In these sums the two spins have 0.39 and 0.00 states per eV and atom. With one relaxation time, the current's spin polarisation is 99%, in favour of the majority spin.", "The remaining notes are on the crystal's structure and ground state.", "The crystal's relaxation moved far from the starting structure.", "The magnetic order is undecided, since the lowest states are too close to rank with confidence.", "The ground state's Fermi level lies less than 0.1 eV below a gap of about 2.1 eV, with 1 hole between them for every 34 atoms. A functional without exact exchange, or a high symmetry, can spread out a carrier that the real crystal traps.", "The crystal comes out as a metal with its U, which suits insulators: a U favours moments, and an order of charges or orbitals that would open a gap can be missed."]}, "run_times": {"this_property": ["r²SCAN+U single point with band energies, 6 runs (34 atoms, 6×6×6 k-mesh, spin-polarised): from 3.1 min (bands at 112 k-points) to 5.6 min (bands at 320 k-points) on 16 vCPUs (AMD EPYC), summing to 27 min.", "BoltzTraP2, band interpolation and Boltzmann transport, 3 runs (34 atoms): from 3 s (16 bands, 260 irreducible k-points) to 8 s (15 bands, 794 irreducible k-points) on 4 vCPUs (AMD EPYC), summing to 15 s.", "Together these used 7.3 vCPU-hours."]}}